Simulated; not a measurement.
{"series": "F, at the dangling bond that H116 leaves in a stack of HfO₂/SiO₂ on Si(001), and in stacks of the same bonding, by the channel's share of Ge", "what_changes": "the channel's share of Ge", "about": "These values are gathered from the members' own records, and the series may have further members that aren't given here. A pair of members is compared in the methods that have both. The methods disagree on it if two put it in opposite orders, each by more than any stated margin, and it's otherwise too close to tell if one is within that margin. Signs are counted likewise. A percentage is null where the mean size is within the margin. Agreement between methods doesn't show that they're right.", "quantities": [{"quantity": "the binding energy against the free atoms or radicals, in eV, with the Fermi level at mid-gap in the material that each member names", "methods_and_checks": [{"for": ["25%: a dangling bond on Si, backed by two Ge and one Si, with Si₀.₇₅Ge₀.₂₅"], "about": "Plane-wave PAW DFT, with waves that fade out about a cutoff of 510 eV and end at 561, the one k-point (¼, ¼, ¼) and 0.01 eV of Gaussian smearing. The meta-GGA r²SCAN and the screened hybrid HSE06 each relaxed all the atoms, at a fixed lattice. The learned potential PET-MAD proposed the forms. Each defect is in its lowest held charge, and a group such as OH is whole unless a note says otherwise. A layer's band edges are calculated apart, in the same functional on a k-mesh, and lined up by the potential at its inner atoms. They are the bulk material's, and lack a thin layer's confinement, though a monolayer's are those of the lone sheet. A crystal's have r²SCAN's shift from spin–orbit coupling, which nothing else has, and a glass's lie in the tails of its bands. Against 10 measured activation energies of H₂'s reaction with dangling bonds and of the H's loss, with zero-point terms, HSE06 was 0.35 eV off on average (16% of their size). That missed our marks, but beat predicting no change between like cases. The others' mean misses were: HISS 0.36 eV (17%), r²SCAN 0.39 eV (18%). At the Si and Ge of a channel, its barriers counted from H₂ in the gas were on average 0.33 eV too low (21%), and its energies to free an H atom 0.48 eV too high (18%). Some of the measured barriers count from H₂ dissolved in the oxide, which could move that first error by 0.1 eV (6%) either way. Those are all in Si, SiGe, SiC or SiO₂, and no other material's, passivant's or step's energy was checked. r²SCAN's anharmonic X–H stretches were on average 2.6% from 12 measured ones, some of them on free surfaces. That failed our check, as it did no better between like cases than predicting no change. Against 10 measured levels of dangling bonds at Si and SiC under SiO₂, HSE06 was 0.58 eV off on average (28% of the gap). That failed our check, as it did no better between like cases than predicting no change. On Si its +1/0 levels were on average 0.31 eV too low (28%), and its 0/−1 levels 0.13 eV too high (12%). On SiC those of a C adatom over a second-layer C, which may not be the measured centre, were 2.01 eV too high (62%). Against 46 measured levels of main-group defects in bulk crystals, placed in the middle of such stacks' channels, HSE06 gave a value for 43, and was 0.13 eV off on average (7% of the gap). That missed our marks, but beat predicting no change between like cases. Against 24 measured levels of transition metals placed likewise, HSE06 was 0.18 eV off on average (13% of the gap). That passed our check. Against 9 measured levels in insulators, which are less surely assigned, HSE06 gave a value for 7, and was 0.54 eV off on average (8% of the insulator's calculated gap), mostly too low. That missed our marks, but beat predicting no change between like cases. Against 36 measured valence offsets at insulators, HSE06 was 0.73 eV off on average (36% of their size), mostly too low. That missed our marks, but beat predicting no change between like cases. HSE06's isotropic hyperfine couplings were a median of 22% from 9 measured ones. That missed our marks, but beat predicting no change between like cases. For HfO₂/SiO₂ on Si₀.₇₅Ge₀.₂₅(001), the HSE06 barrier for holes from amorphous HfO₂ into amorphous SiO₂, as a mean over its interfaces, is 0.54 eV (53%) under the median of 2 laboratories' measurements. "}, {"for": ["50%: a dangling bond on Si, backed by two Si and one Ge, with Si₀.₅Ge₀.₅"], "about": "Plane-wave PAW DFT, with waves that fade out about a cutoff of 510 eV and end at 561, the one k-point (¼, ¼, ¼) and 0.01 eV of Gaussian smearing. The meta-GGA r²SCAN and the screened hybrid HSE06 each relaxed all the atoms, at a fixed lattice. The learned potential PET-MAD proposed the forms. Each defect is in its lowest held charge, and a group such as OH is whole unless a note says otherwise. A layer's band edges are calculated apart, in the same functional on a k-mesh, and lined up by the potential at its inner atoms. They are the bulk material's, and lack a thin layer's confinement, though a monolayer's are those of the lone sheet. A crystal's have r²SCAN's shift from spin–orbit coupling, which nothing else has, and a glass's lie in the tails of its bands. Against 10 measured activation energies of H₂'s reaction with dangling bonds and of the H's loss, with zero-point terms, HSE06 was 0.35 eV off on average (16% of their size). That missed our marks, but beat predicting no change between like cases. The others' mean misses were: HISS 0.36 eV (17%), r²SCAN 0.39 eV (18%). At the Si and Ge of a channel, its barriers counted from H₂ in the gas were on average 0.33 eV too low (21%), and its energies to free an H atom 0.48 eV too high (18%). Some of the measured barriers count from H₂ dissolved in the oxide, which could move that first error by 0.1 eV (6%) either way. Those are all in Si, SiGe, SiC or SiO₂, and no other material's, passivant's or step's energy was checked. r²SCAN's anharmonic X–H stretches were on average 2.6% from 12 measured ones, some of them on free surfaces. That failed our check, as it did no better between like cases than predicting no change. Against 10 measured levels of dangling bonds at Si and SiC under SiO₂, HSE06 was 0.58 eV off on average (28% of the gap). That failed our check, as it did no better between like cases than predicting no change. On Si its +1/0 levels were on average 0.31 eV too low (28%), and its 0/−1 levels 0.13 eV too high (12%). On SiC those of a C adatom over a second-layer C, which may not be the measured centre, were 2.01 eV too high (62%). Against 46 measured levels of main-group defects in bulk crystals, placed in the middle of such stacks' channels, HSE06 gave a value for 43, and was 0.13 eV off on average (7% of the gap). That missed our marks, but beat predicting no change between like cases. Against 24 measured levels of transition metals placed likewise, HSE06 was 0.18 eV off on average (13% of the gap). That passed our check. Against 9 measured levels in insulators, which are less surely assigned, HSE06 gave a value for 7, and was 0.54 eV off on average (8% of the insulator's calculated gap), mostly too low. That missed our marks, but beat predicting no change between like cases. Against 36 measured valence offsets at insulators, HSE06 was 0.73 eV off on average (36% of their size), mostly too low. That missed our marks, but beat predicting no change between like cases. HSE06's isotropic hyperfine couplings were a median of 22% from 9 measured ones. That missed our marks, but beat predicting no change between like cases. For HfO₂/SiO₂ on Si₀.₅Ge₀.₅(001), the HSE06 barrier for holes from amorphous HfO₂ into amorphous SiO₂, as a mean over its interfaces, is 0.54 eV (53%) under the median of 2 laboratories' measurements. For HfO₂/SiO₂ on Si₀.₅Ge₀.₅(001), the HSE06 barrier for electrons from Si₀.₅Ge₀.₅ into amorphous SiO₂, as a mean over its interfaces, is 0.75 eV (24%) under one laboratory's measurement. "}], "members": [{"member": "25%: a dangling bond on Si, backed by two Ge and one Si, with Si₀.₇₅Ge₀.₂₅", "note": "The stack was built round an H atom at this site, so a larger passivant may have less room than one that was there as the insulator grew.", "HSE06": 5.35, "HISS": 5.49, "r²SCAN": 5.52}, {"member": "50%: a dangling bond on Si, backed by two Si and one Ge, with Si₀.₅Ge₀.₅", "note": "At mid-gap HSE06 has the charge −1 when bare, and 0 with the passivant. The stack was built round an H atom at this site, so a larger passivant may have less room than one that was there as the insulator grew.", "HSE06": 5.27, "HISS": 5.48, "r²SCAN": 5.39}], "agreement": {"margin": 0.05, "all methods": {"on_each_member's_sign": {"agree": 2, "disagree": 0}, "on_each_pair's_order": {"agree": 0, "disagree": 0, "too_close_to_tell": 1}}, "HISS against HSE06": {"on_each_member's_sign": {"agree": 2, "disagree": 0}, "on_each_pair's_order": {"agree": 0, "disagree": 0, "too_close_to_tell": 1}, "mean_difference": 0.175, "mean_absolute_difference_as_percent_of_the_mean_size": 3.3, "mean_absolute_difference_in_changes_between_members_as_percent_of_their_mean_size": 87.5}, "r²SCAN against HSE06": {"on_each_member's_sign": {"agree": 2, "disagree": 0}, "on_each_pair's_order": {"agree": 1, "disagree": 0}, "mean_difference": 0.145, "mean_absolute_difference_as_percent_of_the_mean_size": 2.7, "mean_absolute_difference_in_changes_between_members_as_percent_of_their_mean_size": 62.5}}}, {"quantity": "the energy that passivation takes up, in eV, with atoms exchanged with their elements and the Fermi level at mid-gap in the material that each member names", "methods_and_checks": [{"for": ["25%: a dangling bond on Si, backed by two Ge and one Si, with Si₀.₇₅Ge₀.₂₅"], "about": "Plane-wave PAW DFT, with waves that fade out about a cutoff of 510 eV and end at 561, the one k-point (¼, ¼, ¼) and 0.01 eV of Gaussian smearing. The meta-GGA r²SCAN and the screened hybrid HSE06 each relaxed all the atoms, at a fixed lattice. The learned potential PET-MAD proposed the forms. Each defect is in its lowest held charge, and a group such as OH is whole unless a note says otherwise. A layer's band edges are calculated apart, in the same functional on a k-mesh, and lined up by the potential at its inner atoms. They are the bulk material's, and lack a thin layer's confinement, though a monolayer's are those of the lone sheet. A crystal's have r²SCAN's shift from spin–orbit coupling, which nothing else has, and a glass's lie in the tails of its bands. Against 10 measured activation energies of H₂'s reaction with dangling bonds and of the H's loss, with zero-point terms, HSE06 was 0.35 eV off on average (16% of their size). That missed our marks, but beat predicting no change between like cases. The others' mean misses were: HISS 0.36 eV (17%), r²SCAN 0.39 eV (18%). At the Si and Ge of a channel, its barriers counted from H₂ in the gas were on average 0.33 eV too low (21%), and its energies to free an H atom 0.48 eV too high (18%). Some of the measured barriers count from H₂ dissolved in the oxide, which could move that first error by 0.1 eV (6%) either way. Those are all in Si, SiGe, SiC or SiO₂, and no other material's, passivant's or step's energy was checked. r²SCAN's anharmonic X–H stretches were on average 2.6% from 12 measured ones, some of them on free surfaces. That failed our check, as it did no better between like cases than predicting no change. Against 10 measured levels of dangling bonds at Si and SiC under SiO₂, HSE06 was 0.58 eV off on average (28% of the gap). That failed our check, as it did no better between like cases than predicting no change. On Si its +1/0 levels were on average 0.31 eV too low (28%), and its 0/−1 levels 0.13 eV too high (12%). On SiC those of a C adatom over a second-layer C, which may not be the measured centre, were 2.01 eV too high (62%). Against 46 measured levels of main-group defects in bulk crystals, placed in the middle of such stacks' channels, HSE06 gave a value for 43, and was 0.13 eV off on average (7% of the gap). That missed our marks, but beat predicting no change between like cases. Against 24 measured levels of transition metals placed likewise, HSE06 was 0.18 eV off on average (13% of the gap). That passed our check. Against 9 measured levels in insulators, which are less surely assigned, HSE06 gave a value for 7, and was 0.54 eV off on average (8% of the insulator's calculated gap), mostly too low. That missed our marks, but beat predicting no change between like cases. Against 36 measured valence offsets at insulators, HSE06 was 0.73 eV off on average (36% of their size), mostly too low. That missed our marks, but beat predicting no change between like cases. HSE06's isotropic hyperfine couplings were a median of 22% from 9 measured ones. That missed our marks, but beat predicting no change between like cases. For HfO₂/SiO₂ on Si₀.₇₅Ge₀.₂₅(001), the HSE06 barrier for holes from amorphous HfO₂ into amorphous SiO₂, as a mean over its interfaces, is 0.54 eV (53%) under the median of 2 laboratories' measurements. "}, {"for": ["50%: a dangling bond on Si, backed by two Si and one Ge, with Si₀.₅Ge₀.₅"], "about": "Plane-wave PAW DFT, with waves that fade out about a cutoff of 510 eV and end at 561, the one k-point (¼, ¼, ¼) and 0.01 eV of Gaussian smearing. The meta-GGA r²SCAN and the screened hybrid HSE06 each relaxed all the atoms, at a fixed lattice. The learned potential PET-MAD proposed the forms. Each defect is in its lowest held charge, and a group such as OH is whole unless a note says otherwise. A layer's band edges are calculated apart, in the same functional on a k-mesh, and lined up by the potential at its inner atoms. They are the bulk material's, and lack a thin layer's confinement, though a monolayer's are those of the lone sheet. A crystal's have r²SCAN's shift from spin–orbit coupling, which nothing else has, and a glass's lie in the tails of its bands. Against 10 measured activation energies of H₂'s reaction with dangling bonds and of the H's loss, with zero-point terms, HSE06 was 0.35 eV off on average (16% of their size). That missed our marks, but beat predicting no change between like cases. The others' mean misses were: HISS 0.36 eV (17%), r²SCAN 0.39 eV (18%). At the Si and Ge of a channel, its barriers counted from H₂ in the gas were on average 0.33 eV too low (21%), and its energies to free an H atom 0.48 eV too high (18%). Some of the measured barriers count from H₂ dissolved in the oxide, which could move that first error by 0.1 eV (6%) either way. Those are all in Si, SiGe, SiC or SiO₂, and no other material's, passivant's or step's energy was checked. r²SCAN's anharmonic X–H stretches were on average 2.6% from 12 measured ones, some of them on free surfaces. That failed our check, as it did no better between like cases than predicting no change. Against 10 measured levels of dangling bonds at Si and SiC under SiO₂, HSE06 was 0.58 eV off on average (28% of the gap). That failed our check, as it did no better between like cases than predicting no change. On Si its +1/0 levels were on average 0.31 eV too low (28%), and its 0/−1 levels 0.13 eV too high (12%). On SiC those of a C adatom over a second-layer C, which may not be the measured centre, were 2.01 eV too high (62%). Against 46 measured levels of main-group defects in bulk crystals, placed in the middle of such stacks' channels, HSE06 gave a value for 43, and was 0.13 eV off on average (7% of the gap). That missed our marks, but beat predicting no change between like cases. Against 24 measured levels of transition metals placed likewise, HSE06 was 0.18 eV off on average (13% of the gap). That passed our check. Against 9 measured levels in insulators, which are less surely assigned, HSE06 gave a value for 7, and was 0.54 eV off on average (8% of the insulator's calculated gap), mostly too low. That missed our marks, but beat predicting no change between like cases. Against 36 measured valence offsets at insulators, HSE06 was 0.73 eV off on average (36% of their size), mostly too low. That missed our marks, but beat predicting no change between like cases. HSE06's isotropic hyperfine couplings were a median of 22% from 9 measured ones. That missed our marks, but beat predicting no change between like cases. For HfO₂/SiO₂ on Si₀.₅Ge₀.₅(001), the HSE06 barrier for holes from amorphous HfO₂ into amorphous SiO₂, as a mean over its interfaces, is 0.54 eV (53%) under the median of 2 laboratories' measurements. For HfO₂/SiO₂ on Si₀.₅Ge₀.₅(001), the HSE06 barrier for electrons from Si₀.₅Ge₀.₅ into amorphous SiO₂, as a mean over its interfaces, is 0.75 eV (24%) under one laboratory's measurement. "}], "members": [{"member": "25%: a dangling bond on Si, backed by two Ge and one Si, with Si₀.₇₅Ge₀.₂₅", "note": "The stack was built round an H atom at this site, so a larger passivant may have less room than one that was there as the insulator grew.", "HSE06": -4.57, "HISS": -4.84, "r²SCAN": -4.66}, {"member": "50%: a dangling bond on Si, backed by two Si and one Ge, with Si₀.₅Ge₀.₅", "note": "At mid-gap HSE06 has the charge −1 when bare, and 0 with the passivant. The stack was built round an H atom at this site, so a larger passivant may have less room than one that was there as the insulator grew.", "HSE06": -4.49, "HISS": -4.84, "r²SCAN": -4.53}], "agreement": {"margin": 0.05, "all methods": {"on_each_member's_sign": {"agree": 2, "disagree": 0}, "on_each_pair's_order": {"agree": 0, "disagree": 0, "too_close_to_tell": 1}}, "HISS against HSE06": {"on_each_member's_sign": {"agree": 2, "disagree": 0}, "on_each_pair's_order": {"agree": 0, "disagree": 0, "too_close_to_tell": 1}, "mean_difference": -0.31, "mean_absolute_difference_as_percent_of_the_mean_size": 6.8, "mean_absolute_difference_in_changes_between_members_as_percent_of_their_mean_size": 100.0}, "r²SCAN against HSE06": {"on_each_member's_sign": {"agree": 2, "disagree": 0}, "on_each_pair's_order": {"agree": 1, "disagree": 0}, "mean_difference": -0.065, "mean_absolute_difference_as_percent_of_the_mean_size": 1.4, "mean_absolute_difference_in_changes_between_members_as_percent_of_their_mean_size": 62.5}}}]}